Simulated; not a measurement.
{"formula": "CaMn3Ga4O12", "space_group": "Im-3", "property": "magnetocrystalline anisotropy and orbital moments", "method": {"name": "r²SCAN with spin–orbit coupling, by second variation with a local stand-in for r²SCAN's exchange–correlation kernel in the spins' response", "program": "dft", "known_error": "On 20 ferromagnetic metals in our tests, given their measured structures and orders, it had the measured easy direction for 15 and the anisotropy constant within a factor of two for 10, but another order can reverse its sign."}, "notes": ["The finest k-mesh has 216 points, with 116 empty bands and a smearing of 0.1 eV.", "By its cubic symmetry the crystal has no anisotropy of second order.", "The remaining notes are on the crystal's structure and ground state.", "r²SCAN+U can choose the wrong magnetic order, or give one to a crystal that really has none."], "caution": "The crystal's structure or ground state is in some doubt; see the notes after the results.", "structure": {"cell": {"a": 7.363}, "sites": [["Ca", "2a", 0, 0, 0], ["Mn", "6b", 0, 0.5, 0.5], ["Ga", "8c", 0.25, 0.25, 0.25], ["O", "24g", 0, 0.1775, 0.3114]], "relaxed_in": "r²SCAN+U (U = 1.7 eV on Mn)", "starting_structure": "a calculated one from the Alexandria database"}, "values": {"anisotropy_constant_MJ_per_m3": null}, "ground_state": {"method": "r²SCAN+U", "program": "dft", "energy_above_hull_meV_per_atom": 97, "magnetic_order": "ferromagnetic"}, "notes_on_the_results": {"notes": ["None of the figures below is given as a value, since it is an oxide or a halide that comes out as a metal, which is often false and then spoils the anisotropy.", "Spin–orbit coupling is added to the collinear state by second variation. In r²SCAN the spin moments within atomic spheres are Mn 3.16 μB. This calculation leaves out the U, so its moments and gap differ from the ground state's. The net spin moment gives μ₀M = 0.64 T.", "Orbital moments within atomic spheres, in second variation, with the spins along a, and positive where parallel to the atom's spin: Mn −0.014 μB.", "The remaining notes are on the crystal's structure and ground state.", "The ground state's Fermi level lies about 0.2 eV below a gap of about 2.7 eV, with 1 hole between them for every 20 atoms. A functional without exact exchange, or a high symmetry, can spread out a carrier that the real crystal traps.", "The crystal comes out as a metal with its U, which suits insulators: a U favours moments, and an order of charges or orbitals that would open a gap can be missed."]}, "run_times": {"this_property": ["r²SCAN single point with force-theorem magnetic anisotropy (20 atoms, 6×6×6 k-mesh, spin-polarised): 13 s on 16 vCPUs (AMD EPYC)."]}}